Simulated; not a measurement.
{"formula": "MgB2O4", "space_group": "C2/c", "property": "band gap under pressure", "method": {"name": "r²SCAN, from cells of slightly less and more volume with the shape and atoms relaxed, at 0 K", "program": "dft", "known_error": "In our tests of r²SCAN on nine mostly stiff crystals without moments, the gap's dE/d ln V was on average 1.0 eV from the measured one and its dE/dP 7 meV per GPa, though a soft crystal's error per GPa can be many times that."}, "notes": ["The remaining notes are on the crystal's structure and ground state.", "The gap in r²SCAN is typically 20 to 30% too narrow, by our tests."], "structure": {"cell": {"a": 9.274, "b": 5.597, "c": 4.439, "beta": 108.08}, "sites": [["Mg", "4e", 0, 0.1691, 0.25], ["B", "8f", 0.188, 0.392, 0.879], ["O", "8f", 0.1394, 0.4131, 0.538], ["O", "8f", 0.143, 0.151, 0.9774]], "relaxed_in": "r²SCAN", "starting_structure": "a calculated one from the Open Quantum Materials Database"}, "values": {"gap_slope_with_pressure_meV_per_GPa": 81.1, "gap_slope_with_log_volume_eV": -12.8, "least_direct_gap_slope_with_log_volume_eV": -12.8, "hydrostatic_bulk_modulus_GPa": 157}, "ground_state": {"method": "r²SCAN", "program": "dft", "energy_above_hull_meV_per_atom": 34, "band_gap_eV": 7.64, "magnetic_order": "none"}, "notes_on_the_results": {"notes": ["With 2% less and more volume (steps of 0.02 in ln V), and the shape and atoms relaxed, the pressure changes by +3.39 and −2.91 GPa, which is a bulk modulus of 157 GPa. Each 1% of volume changes a by 0.34%, b by 0.45% and c by 0.13%, and the angles too.", "The r²SCAN gap changes by +259 meV when squeezed and by −251 meV when stretched, so dE/d ln V is −12.76 eV and dE/dP is 81.1 meV per GPa.", "The least direct gap changes by +261 meV when squeezed and by −252 meV when stretched, so its dE/d ln V is −12.83 eV and its dE/dP is 81.5 meV per GPa."]}, "run_times": {"this_property": ["r²SCAN relaxation in a fixed cell, 3 runs (14 atoms, 432 k-points): from 8 s (3 steps) to 19 s (4 steps) on 16 vCPUs, summing to 37 s.", "r²SCAN relaxation in a fixed cell, 4 runs (14 atoms, 432 k-points, 5 steps): 38 s to 2.0 min each on 4 vCPUs, summing to 4.0 min.", "r²SCAN single point with band energies, 3 runs (14 atoms, 80 k-points): from 9 s (bands at 89 k-points) to 19 s (bands at 92 k-points) on 4 vCPUs (AMD EPYC), summing to 46 s.", "Together these used 29 vCPU-minutes."]}}